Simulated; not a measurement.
{"formula": "CsAuPSe2S", "space_group": "C2/m", "property": "effective masses", "method": {"name": "r²SCAN+rVV10 without spin–orbit coupling or phonons, as the bare bands' conductivity masses, averaged over each edge's carriers at 300 K", "program": "The DFT code and BoltzTraP2 26.3.1", "known_error": "In our tests against HSE06 with spin–orbit coupling, r²SCAN's mean masses were 8% off for the electrons of 12 semiconductors and 13% off for the holes of nine, which were mostly too light."}, "notes": ["A carrier's mass is the harmonic mean over directions.", "The distance to the next band is the least at one k-point, among the states within 0.1 eV of the edge.", "Spin–orbit coupling on its heavy atoms can change the masses markedly.", "Coordinates of k are in the reciprocal axes of the conventional cell.", "The remaining notes are on the crystal's structure and ground state.", "The gap in r²SCAN+rVV10 is typically 20 to 30% too narrow, by our tests."], "structure": {"cell": {"a": 12.617, "b": 7.316, "c": 8.141, "beta": 112.42}, "sites": [["Cs", "4i", 0.2038, 0, 0.7573], ["Au", "4g", 0, 0.2457, 0], ["P", "4i", 0.4751, 0, 0.351], ["Se", "8j", 0.0668, 0.248, 0.3202], ["S", "4i", 0.3063, 0, 0.2296]], "relaxed_in": "r²SCAN+rVV10", "starting_structure": "a calculated one from the Open Quantum Materials Database"}, "values": {"electron_mass_mₑ": 0.42, "electron_masses_by_direction_mₑ": {"along b": 0.21, "at 3° from c": 0.55, "at 3° from the normal to the bc plane": 2.6}, "electron_density_of_states_mass_mₑ": 0.85, "effective_density_of_conduction_states_at_300_K_per_cm3": 2e+19, "conduction_bottom_at": "near k = (0.13, 0, −0.5)", "distance_to_the_next_conduction_band_eV": 0.38, "hole_mass_mₑ": 1.1, "hole_masses_by_direction_mₑ": {"along b": 0.55, "along [10−1]": 1.4, "at 25° from [101]": 5.4}, "hole_density_of_states_mass_mₑ": 2.2, "effective_density_of_valence_states_at_300_K_per_cm3": 8.3e+19, "valence_top_at": "near k = (0.25, 0, −0.31)", "distance_to_the_next_valence_band_eV": 0.18}, "ground_state": {"method": "r²SCAN+rVV10", "program": "dft", "energy_above_hull_meV_per_atom": 0, "magnetic_order": "none"}, "run_times": {"this_property": ["r²SCAN+rVV10 single point with band energies, 6 runs (12 atoms, 30 k-points): from 5 s (bands at 48 k-points) to 39 s (bands at 250 k-points) on 16 vCPUs, summing to 2.5 min.", "r²SCAN+rVV10 single point with band energies (12 atoms, 30 k-points, bands at 2 k-points): 12 s on 4 vCPUs (Intel Xeon).", "BoltzTraP2, band interpolation and Boltzmann transport (12 atoms, 5 bands, 742 irreducible k-points): 28 s on 4 vCPUs (AMD EPYC).", "Together these used 43 vCPU-minutes."]}}